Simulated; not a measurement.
{"formula": "LaMgAg2Au4", "space_group": "R-3m", "property": "optical response and colour of a metal", "method": {"name": "r²SCAN", "program": "dft", "known_error": "In our tests on 21 metals, its reflectance near 633 nm missed the measured one by 4 percentage points in the median, but by 19 to 28 in copper, TiN and AuAl₂, and in an earlier test by 38 in VN."}, "notes": ["The spectrum is that of independent particles, without local fields or spin–orbit coupling. The free electrons' damping isn't calculated, but taken as 0.1 eV. The transitions between bands are smeared by 0.1 eV, and their lifetimes, which would smooth peaks and dips, are left out.", "A reflectance is a flat surface's at normal incidence, and the colour is that of its mirror reflection in daylight. They and ε are means over polarisations. The film is free-standing and has that mean ε, and the sunlight is AM1.5G. The sphere is far smaller than the wavelength, and a value for a range is a mean over photon energy.", "r²SCAN puts the filled d bands of Ag and Au too high, so any transitions from them begin too low, in a true metal by some tenths of an eV. r²SCAN misplaces the f levels of La, so the transitions from or to them are unreliable.", "The lowest plasmon is taken as the first energy at which ε₁ rises through zero with an ε₂ under 2, or under 5 if that zero is sharp."], "values": {"unscreened_plasma_energy_of_free_electrons_eV": 5.11, "least_unscreened_plasma_energy_over_polarisations_eV": 3.79, "polarisation_of_plasmon_and_onset": "across c", "lowest_plasmon_eV": null, "interband_onset_eV": null, "reflectance_percent": {"450 nm": 63, "550 nm": 66, "633 nm": 68, "650 nm": 69}, "permittivity_at_633_nm": {"ε1": -12, "ε2": 17}, "interband_ε2": {"0.5 eV": 74, "0.75 eV": 49, "1 eV": 38, "1.25 eV": 30, "1.5 eV": 28, "2 eV": 16, "3 eV": 6.7, "5 eV": 5.5}, "plasmonic_quality_−ε1/ε2_at_633_nm": 0.73, "colour_CIELAB": {"L*": 85, "a*": 1, "b*": 3, "C*": 3}, "sunlight_absorbed_by_an_opaque_piece_percent": 31, "daylight_through_a_10_nm_film_percent": 28, "width_of_hyperbolic_range_eV": 0.0, "absorption_of_a_small_sphere_in_water_um2_per_um3": {"400 to 700 nm": 22, "700 to 1350 nm": 4.0}, "mean_interband_ε2_from_800_to_2500_nm": 41}, "structure": {"cell": {"a": 4.695, "c": 25.619}, "sites": [["La", "3a", 0, 0, 0], ["Mg", "3b", 0, 0, 0.5], ["Ag", "6c", 0, 0, 0.2414], ["Au", "6c", 0, 0, 0.128], ["Au", "6c", 0, 0, 0.3946]], "relaxed_in": "r²SCAN", "starting_structure": "a calculated one from the Alexandria database"}, "ground_state": {"method": "r²SCAN", "program": "dft", "energy_above_hull_meV_per_atom": 86, "magnetic_order": "none"}, "notes_on_the_results": {"notes": ["The free electrons' plasma energy is 5.11 eV (5.7 across c and 3.8 along c). The plasmon is given for light polarised across c, where the crystal conducts best. That polarisation's ε₁ first rises through zero at 7.22 eV, but with an ε₂ of 2.7 that is too damped to count as a plasmon. With such a loss a zero counts only if its width is under a fifth of its energy, and this one's width is more than that energy. That polarisation has no plasmon up to 23 eV.", "For light polarised across c, the ε₂ of the transitions between bands is already over 1 at 0.3 eV, the lowest energy that is looked at, so no onset is given.", "At 633 nm, depending on the polarisation, it reflects 68% across c and 70% along c, a contrast of 2 points.", "Between 0.5 and 5 eV, a small sphere of it in water absorbs with its most prominent peak at 3.36 eV, where its cross-section for each volume is 70 μm² per μm³ and ε is −2.7 + 3.3i. By 5 eV that cross-section has risen further, to 89. The sphere's plasmon needs ε₁ near −3.5 and a small ε₂.", "From 6.47 eV to 6.73 eV, ε₁ is negative for one polarisation and positive for another, and that is the widest of several such stretches. But to count as hyperbolic it has to be larger in size than ε₂ in both, and no such range is 0.05 eV wide. Within that stretch it comes nearest at 6.60 eV, where ε is −0.43 + 2.8i across c and 0.21 + 3.4i along c."]}, "run_times": {"this_property": ["r²SCAN single point with independent-particle optics (8 atoms, 400 k-points, 129 bands, k·p interpolation between the k-points): 75 s on 4 vCPUs (AMD EPYC)."]}}